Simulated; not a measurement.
{"formula": "Sr2NiZn", "space_group": "R3m", "property": "one free layer's structure and bands, and the energy to peel it off the crystal", "method": {"name": "r²SCAN+rVV10", "program": "dft", "known_error": "In our tests its exfoliation energies lay within the wide scatter of measurements for three crystals and 35% under the one measurement for a fourth, and of gapless layers only graphene has been compared, whose work function it put 0.3 eV too low."}, "notes": ["Those differ slightly, which adds to the error of any difference between the runs, and can by itself fail a check.", "The layer's values leave out spin–orbit coupling.", "The layer was relaxed with about 14 Å of vacuum between its images, keeping its symmetry, and wasn't tested for distortions or unstable vibrations. Its cell is converged to about 0.3% by its stress, with any steps made between relaxations in fixed cells.", "The space group and the ground state are the bulk crystal's, as are the sizes of the errors in the later notes, though their warnings about the method hold for the layer too."], "caution": "Some of these results are doubtful; see the notes after them.", "structure": {"free_layer": {"layer_group_in_its_standard_setting": "p-6m2", "cell": {"a": 4.271, "b": 4.271, "gamma": 120.0}, "columns": ["element", "x", "y", "height_Å"], "atoms": [["Sr", 0.0, 0.0, -1.977], ["Sr", 0.0, 0.0, 1.977], ["Ni", 0.3333, 0.6667, 0.0], ["Zn", 0.6667, 0.3333, 0.0]], "relaxed_in": "r²SCAN+rVV10"}, "bulk_crystal": {"cell": {"a": 4.238, "c": 23.704}, "sites": [["Sr", "3a", 0, 0, 0], ["Sr", "3a", 0, 0, 0.1721], ["Ni", "3a", 0, 0, 0.4191], ["Zn", "3a", 0, 0, 0.7528]], "relaxed_in": "r²SCAN+rVV10", "starting_structure": "a calculated one from the Alexandria database"}}, "values": {"exfoliation_energy_meV_per_Å2": 45.2, "exfoliation_energy_meV_per_atom": 176, "layer_band_gap_eV": 0.0, "layer_states_at_fermi_level_per_eV_per_atom": 0.69, "layer_work_function_eV": 2.9, "layer_magnetic_order": "none", "layer_thickness_between_outermost_nuclei_Å": 3.95, "layer_strain_when_freed_percent": 0.8, "layer_spacing_in_the_crystal_Å": 7.9, "shortest_contact_between_layers_Å": 4.54}, "ground_state": {"method": "r²SCAN+rVV10", "program": "dft", "energy_above_hull_meV_per_atom": 7, "magnetic_order": "none"}, "notes_on_the_results": {"notes": ["The shortest contact between the crystal's layers is Sr–Sr, which may be partly a chemical bond, unlike those in the van der Waals crystals of our tests."]}, "run_times": {"this_property": ["r²SCAN+rVV10 single point (4 atoms, 1,521 k-points): 50 s on 4 vCPUs (AMD EPYC).", "r²SCAN+rVV10 single point (4 atoms, 1,521 k-points): 32 s on 16 vCPUs (AMD EPYC).", "r²SCAN+rVV10 single point, 4 runs (4 atoms, 169 k-points, cell with vacuum): from 20 s to 95 s (spin-polarised) on 4 vCPUs (AMD EPYC), summing to 3.7 min.", "r²SCAN+rVV10 relaxation in a fixed cell, 3 runs (4 atoms, 169 k-points, cell with vacuum, 3 steps): 46 to 56 s each on 4 vCPUs (AMD EPYC), summing to 2.5 min.", "r²SCAN+rVV10 single point with band energies (4 atoms, 169 k-points, bands at 90 k-points, cell with vacuum): 36 s on 4 vCPUs (AMD EPYC).", "Together these used 39 vCPU-minutes."]}}